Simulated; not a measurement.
{"formula": "MnV(PO4)2F2", "space_group": "P-1", "property": "relaxed structure and formation energy", "method": {"name": "r²SCAN+U (U = 1.7 eV on Mn and 1 eV on V)", "program": "dft", "known_error": "On oxides and halides with a U in our tests, it missed measured formation enthalpies by 0.03 eV per atom and volumes by 1% on average. Its competing phases and elements may have used any of our builds. Put on one zero, their energies agreed within 0.13 meV per atom in nine of ten, but about one magnetic run in fifty ended in another state."}, "notes": ["A learned potential took the relaxation's first steps, and DFT finished it. No distortion of lower symmetry was looked for, except any that an order of spins or orbitals brings, so the crystal may be unstable against one.", "The hull is built from a list of measured and predicted phases of these elements, in the same method. Most of those were relaxed by a learned potential and then loosely by DFT, which in a few left the potential's cell as it was.", "The energies of the metals with a U, and of O₂, F₂ and Cl₂, each have a shift that is fitted to measured formation enthalpies.", "In our tests on fluorides of Cr and Co, the method favoured the metal's higher valence by about 0.2 eV per metal atom, which bears on the energy above the hull.", "A label such as O1 counts that element's sites, in the structure's order.", "Our list of phases has no other structure of this formula, so none was compared.", "Its gap is called direct or indirect in the zone of the magnetic cell, which is twice as large as the crystal's primitive cell and folds its bands.", "In our tests on oxides, the gap in r²SCAN with a U missed measured ones by 0.5 eV on average, and was about as often too wide as too narrow.", "r²SCAN+U can choose the wrong magnetic order, or give one to a crystal that really has none."], "caution": "Some of these results are doubtful; see the notes after them.", "values": {"formation_energy_eV_per_atom": -2.437, "energy_above_hull_meV_per_atom": 18, "band_gap_eV": 1.5, "gap_is_direct": false, "least_direct_gap_eV": 1.52, "density_g_per_cm3": 3.33, "volume_Å3_per_atom": 11.89, "magnetic_order": "antiferromagnetic", "kind_of_order_is_decided_in_this_method": true, "net_moment_μB_per_formula_unit": 0.0, "dimensions_of_bonding": 3, "is_polar": false, "nearest_neighbours_Å": {"P–O": 1.52, "V–F": 1.82, "Mn–O": 1.9}, "neighbours": {"Mn": "4 O (2 at 1.90 and 2 at 1.91 Å) and 2 F at 2.21 Å [MnO₄F₂ octahedron, uneven bonds]", "V": "2 F at 1.82 Å and 4 O (2 at 1.83 and 2 at 1.85 Å) [VF₂O₄ octahedron]", "P": "4 O (2 at 1.52 and 2 at 1.55 Å)", "O1 and O2": "1 P at 1.52 Å and 1 Mn at 1.90 to 1.91 Å (P–O–Mn 132 to 139°)", "O3 and O4": "1 P at 1.55 Å and 1 V at 1.83 to 1.85 Å (P–O–V 139 to 154°)", "F": "1 V at 1.82 Å and 1 Mn at 2.21 Å (V–F–Mn 138°)"}, "shortest_distances_of_other_pairs_Å": {"Mn–V": 3.76}, "lowest_mixture_of_other_formulas": [{"formula": "VO(PO4)", "space_group": "P4/n", "share_of_atoms": 0.5, "formation_energy_eV_per_atom": -2.397, "structure_is_from": "the Materials Project"}, {"formula": "MnP2O4F4", "space_group": "Pmma", "share_of_atoms": 0.157, "formation_energy_eV_per_atom": -2.659, "structure_is_from": "our own calculations"}, {"formula": "MnP2O7", "space_group": "P-1", "share_of_atoms": 0.143, "formation_energy_eV_per_atom": -2.249, "structure_is_from": "the Materials Project"}, {"formula": "MnF3", "space_group": "C2/c", "share_of_atoms": 0.114, "formation_energy_eV_per_atom": -2.774, "structure_is_from": "the Materials Project"}, {"formula": "MnPO4", "space_group": "P2_1/c", "share_of_atoms": 0.086, "formation_energy_eV_per_atom": -2.34, "structure_is_by_analogy": true}], "energy_above_that_mixture_meV_per_atom": 18}, "structure": {"cell": {"a": 5.041, "b": 5.091, "c": 7.235, "alpha": 109.17, "beta": 106.01, "gamma": 93.11}, "sites": [["Mn", "1a", 0, 0, 0], ["V", "1h", 0.5, 0.5, 0.5], ["P", "2i", 0.0772, 0.3747, 0.7471], ["O", "2i", 0.1463, 0.1391, 0.8281], ["O", "2i", 0.156, 0.6645, 0.9146], ["O", "2i", 0.2418, 0.3602, 0.5925], ["O", "2i", 0.2376, 0.6823, 0.3774], ["F", "2i", 0.3843, 0.1936, 0.263]], "relaxed_in": "r²SCAN+U (U = 1.7 eV on Mn and 1 eV on V)", "before_relaxation": {"source": "a calculated one from the Materials Project", "space_group": "P-1", "cell": {"a": 5.119, "b": 5.203, "c": 7.373, "alpha": 108.3, "beta": 105.57, "gamma": 94.05}, "sites": [["Mn", "1a", 0, 0, 0], ["V", "1h", 0.5, 0.5, 0.5], ["P", "2i", 0.0738, 0.3839, 0.7478], ["O", "2i", 0.1435, 0.1561, 0.8331], ["O", "2i", 0.1536, 0.6721, 0.9064], ["O", "2i", 0.2381, 0.3641, 0.5943], ["O", "2i", 0.2388, 0.6772, 0.3734], ["F", "2i", 0.3826, 0.1939, 0.2678]]}}, "notes_on_the_results": {"notes": ["Through its 4 O and 2 F, Mn shares corners with 2 V and 4 P. Through its 4 O and 2 F, V shares corners with 2 Mn and 4 P. Through its 4 O, P shares corners with 2 Mn and 2 V.", "The formation energy is relative to Mn's fitted energy, V's fitted energy, black P (measured enthalpies usually start from red P or else from white P, which lies higher), O₂'s fitted energy and F₂'s fitted energy.", "Occupations of the d shells' natural orbitals, out of 1 for each spin, with U = 1.7 eV on Mn and 1 eV on V: Mn, majority 1.00, 0.99 × 2, 0.97, 0.42 and minority 0.24, 0.10, 0.09, 0.07, 0.05; V, 0.36, 0.33, 0.28, 0.26, 0.25 in both spins.", "The electrons with a U may settle in several states, and this is the lowest that a search found in this cell."]}, "run_times": {"relaxation_and_ground_state": ["r²SCAN+U single point, 21 runs (spin-polarised): from 6 s (14 atoms, 72 k-points, light settings) to 54 s (28 atoms, 168 k-points) on 16 vCPUs (AMD EPYC), summing to 4.5 min.", "r²SCAN+U search for the lowest filling of the orbitals, 2 runs (spin-polarised, light settings): 24 s (28 atoms, 9 k-points) and 45 s (14 atoms, 18 k-points) on 4 vCPUs (AMD EPYC).", "r²SCAN+U relaxation (14 atoms, 72 k-points, spin-polarised, 7 steps): 22 s on 16 vCPUs (AMD EPYC).", "r²SCAN+U single point with band energies, 2 runs (28 atoms, 168 k-points, spin-polarised): 42 s (bands at 44 k-points) and 67 s (bands at 104 k-points) on 16 vCPUs (AMD EPYC).", "Together these used 1.9 vCPU-hours."]}}